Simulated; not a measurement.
{"material": "amorphous SiO₂/largely crystalline HfO₂ with an oxide layer of 75% Nb and 25% Mo", "family": "dipole layers between amorphous silica and largely crystalline hafnia", "design": {"dopant": "Mo", "codopant": "Nb", "share": 75}, "added_cations_1e14_per_cm2": {"Mo": 1.81, "Nb": 5.44}, "method": "Learned potentials made this structure. NEP89 quenched the two films, and PET-MAD relaxed them, and then, with every mass set to 25 u, melted the middle of the stack at 5000 K, held it at 3200 K for 4.5 ps, cooled it to 1400 K in 9 ps and then to 100 K, and relaxed it. r²SCAN at 500 eV (PAW, Γ point, dipole correction) then relaxed it for up to 12 steps, towards 0.12 eV/Å. Atoms tagged 0 stayed where the potentials put them, and those tagged 2 moved as one body. The undoped stacks' and crystalline oxides' values were calculated beforehand in the DFT code, with the same PAW files. A threshold shift is the vacuum step of a blank, which is the same stack with a layer of HfO₂, less this stack's.", "check_against_measurements": "This method missed its check: for six elements, differences between mean shifts were 0.32 V off, where 0.25 was allowed and predicting no change gives 0.44. That supports a large change's direction, and not its size. The other quantities are unchecked. No measured shift was compared for Mo. No measured shift was compared for Nb.", "limits": "There is no silicon channel, gate metal or fixed charge, and the layer was put at the interface by hand. The potentials have no explicit long-range electrostatics. PET-MAD's energies favour large dipoles more than r²SCAN's do, so it probably exaggerates differences between layers. The slab's free faces can set its gap. The melt's height is fixed by an assumed volume for each oxide, which the added thickness mostly repeats.", "note": "This is one small glass. Its step scatters from glass to glass by 0.6 to 1.2 V, depending on the layer, so only the mean of many is a prediction. A state's shares are as the DFT code divides it among the atoms, and another division would give other shares.", "zero_of_the_shifts": "The blank only adds HfO₂ to HfO₂, which should shift nothing, yet its vacuum step lies 0.26 ± 0.05 V from that of the stack with no layer, for an unknown cause. So the zero of these shifts is unsure by about that much, and those from the blank were mostly more negative than the measured ones. This layer's mean shift is negative from the blank and positive from the stack with no layer, so the calculation doesn't show which way it moves a threshold.", "threshold_shift_of_all_cells_V": {"mean": -0.178, "standard_error": 0.065, "cells": 124, "mean_from_the_stack_with_no_layer": 0.084}, "r2SCAN": {"vacuum_step_hafnia_less_silica_eV": -1.408, "slab_gap_eV": 3.038, "highest_filled_state_shares": {"Si": 0.0, "O": 0.95, "Hf": 0.05, "Nb": 0.0, "Mo": 0.0}, "lowest_empty_state_shares": {"Si": 0.0, "O": 0.32, "Hf": 0.02, "Nb": 0.55, "Mo": 0.11}, "threshold_shift_V": -0.208, "largest_force_left_eV_per_angstrom": 0.322, "dopants": {"Mo": {"effective_coordination_number": 3.71, "oxygen_bond_angstrom": 1.764, "share_of_its_oxygens_on_Si": 0.12, "share_of_its_oxygens_on_Hf": 0.25}, "Nb": {"effective_coordination_number": 4.82, "oxygen_bond_angstrom": 1.925, "share_of_its_oxygens_on_Si": 0.14, "share_of_its_oxygens_on_Hf": 0.41}}, "Si_O_Si_bridges": 46, "oxygens_on_one_Si": 4, "O_O_bonds": 0}, "structure_from_the_learned_potentials": {"cell_angstrom": [10.5, 10.5, 30.0], "elements": "Si O Si O O O O O O Si O O O O Si Si O Si O Si O O O O Si O Si Si O O Si O O Si Si Si O O O Si O Si O O O Si Si Si Si O O O O O O O O O O O Si Si O O Si O O Si O O O O Hf O O O O O O O O O O O Hf Hf Hf O Hf O O O O O Hf Hf O O Hf O Hf O O O Hf O O O O Hf Hf O O Hf O O O O Hf Hf O O Hf Hf O O Hf O O Hf O O O Hf Hf O O O Hf O Hf O Hf O O O Nb O O O O O O O Nb Nb Mo Nb O O O O Nb O Nb O Mo O O O O O O", "tags": "11101010110010101110000110000110000010011010110111100110111000100001110011112122211211121222111221212222121122212221211121121112211112211221222211111111111111111111111111111", "positions_angstrom": [[6.108, 9.847, 10.684], [10.332, 0.843, 10.186], [2.582, 8.371, 11.7], [9.895, 1.526, 6.177], [6.147, 2.465, 12.167], [2.95, 8.216, 5.455], [6.136, 5.738, 19.133], [3.954, 6.67, 8.88], [8.724, 1.945, 12.03], [9.846, 0.808, 11.743], [7.539, 0.433, 5.408], [5.524, 9.154, 5.38], [1.386, 7.274, 11.714], [8.316, 4.594, 7.82], [8.057, 8.856, 12.567], [4.426, 3.384, 8.703], [3.433, 1.952, 12.411], [7.241, 4.447, 9.017], [1.692, 2.512, 10.59], [0.412, 2.685, 6.72], [1.203, 8.597, 7.366], [1.874, 0.763, 8.344], [1.94, 2.366, 6.304], [7.377, 5.772, 9.978], [8.281, 5.864, 11.34], [10.326, 4.081, 6.155], [7.068, 9.426, 5.85], [8.041, 10.284, 8.45], [0.317, 2.795, 8.349], [5.526, 8.568, 9.91], [1.846, 2.341, 12.215], [9.375, 7.399, 7.4], [2.1, 6.208, 6.949], [9.219, 7.242, 5.783], [4.06, 9.236, 6.109], [2.875, 1.327, 7.154], [0.697, 1.198, 12.633], [3.12, 4.274, 8.374], [8.546, 5.795, 5.458], [7.583, 3.038, 11.644], [6.61, 9.435, 12.138], [1.636, 7.568, 6.176], [8.138, 7.312, 12.059], [5.764, 4.244, 8.349], [7.548, 3.193, 10.018], [4.763, 1.995, 11.459], [8.265, 1.59, 6.285], [4.159, 8.252, 9.13], [0.513, 6.724, 10.469], [4.473, 3.033, 10.265], [7.495, 10.274, 9.942], [0.289, 7.352, 5.25], [3.415, 0.221, 6.11], [9.856, 5.74, 10.968], [2.969, 8.753, 10.159], [9.588, 9.929, 8.114], [7.932, 4.531, 12.227], [5.012, 0.521, 10.802], [9.301, 9.816, 12.085], [7.849, 1.303, 7.864], [10.303, 8.498, 8.164], [2.657, 5.803, 8.424], [1.46, 5.904, 9.477], [7.112, 9.356, 7.482], [8.732, 4.411, 6.276], [4.313, 8.902, 7.661], [8.168, 8.371, 5.249], [0.948, 1.706, 9.371], [3.882, 7.654, 12.406], [10.426, 8.027, 9.698], [4.19, 2.051, 7.8], [7.878, 3.098, 5.784], [4.168, 9.833, 19.394], [10.345, 3.189, 15.687], [9.236, 6.166, 18.785], [6.063, 0.298, 19.261], [0.806, 4.208, 24.75], [4.307, 3.189, 20.786], [4.307, 4.208, 24.751], [0.807, 9.457, 24.751], [9.559, 1.799, 22.741], [9.877, 8.939, 19.979], [2.274, 8.86, 19.743], [7.807, 9.456, 24.75], [7.954, 9.933, 19.506], [4.342, 4.593, 19.21], [6.037, 7.013, 20.661], [4.308, 9.456, 24.751], [2.661, 7.062, 20.548], [6.058, 9.774, 22.931], [6.056, 1.801, 22.741], [9.558, 9.773, 22.93], [5.203, 5.333, 13.124], [6.221, 3.546, 14.895], [10.312, 6.974, 17.238], [2.556, 8.306, 24.322], [4.304, 7.016, 24.688], [2.882, 5.938, 18.971], [9.558, 3.057, 24.323], [7.861, 3.141, 20.717], [4.308, 5.642, 23.221], [7.809, 4.207, 24.751], [7.81, 7.015, 24.691], [4.309, 1.767, 24.698], [9.446, 7.107, 20.62], [2.557, 4.526, 22.932], [4.277, 0.631, 21.066], [10.444, 9.75, 15.08], [9.558, 4.521, 22.928], [6.058, 3.056, 24.324], [9.558, 8.306, 24.322], [4.516, 8.308, 20.666], [0.807, 7.015, 24.695], [4.309, 0.394, 23.225], [2.552, 7.052, 22.737], [4.319, 5.79, 21.094], [0.808, 1.766, 24.697], [3.056, 3.048, 18.555], [7.792, 4.438, 19.195], [0.776, 10.086, 19.024], [2.559, 1.804, 22.743], [7.968, 8.965, 14.14], [9.729, 2.156, 20.639], [2.557, 3.058, 24.326], [0.653, 8.683, 17.602], [0.783, 6.358, 21.012], [2.54, 2.154, 20.642], [6.059, 4.524, 22.933], [6.058, 7.05, 22.739], [6.041, 1.925, 20.588], [7.87, 5.784, 21.068], [0.789, 0.657, 21.0], [4.832, 1.996, 16.716], [7.809, 0.392, 23.224], [0.807, 5.643, 23.221], [7.832, 0.683, 21.137], [4.938, 4.744, 17.044], [7.807, 1.765, 24.693], [0.809, 0.394, 23.224], [0.747, 5.715, 16.034], [7.81, 5.641, 23.222], [9.561, 7.049, 22.739], [6.057, 8.307, 24.321], [2.558, 9.778, 22.934], [2.744, 5.68, 14.341], [5.092, 7.26, 15.191], [4.773, 8.893, 16.347], [2.165, 9.579, 12.664], [2.547, 3.369, 16.059], [5.021, 8.319, 18.053], [9.456, 0.83, 19.001], [8.077, 9.184, 17.689], [2.929, 8.793, 15.278], [6.061, 3.197, 18.946], [1.362, 4.224, 15.057], [8.485, 9.449, 15.876], [5.984, 3.419, 16.553], [1.695, 9.963, 14.528], [0.902, 3.223, 20.775], [0.87, 1.352, 17.434], [9.024, 7.605, 15.991], [3.74, 10.33, 17.275], [2.939, 1.67, 17.201], [6.3, 9.714, 15.877], [9.668, 2.237, 17.178], [8.664, 0.916, 16.323], [4.21, 6.488, 13.812], [2.589, 0.762, 19.091], [1.476, 3.584, 13.195], [7.781, 3.604, 17.152], [9.591, 3.335, 18.79], [7.548, 8.292, 20.55], [2.372, 0.972, 15.279]]}, "structure_after_r2SCAN": {"cell_angstrom": [10.5, 10.5, 30.0], "elements": "Si O Si O O O O O O Si O O O O Si Si O Si O Si O O O O Si O Si Si O O Si O O Si Si Si O O O Si O Si O O O Si Si Si Si O O O O O O O O O O O Si Si O O Si O O Si O O O O Hf O O O O O O O O O O O Hf Hf Hf O Hf O O O O O Hf Hf O O Hf O Hf O O O Hf O O O O Hf Hf O O Hf O O O O Hf Hf O O Hf Hf O O Hf O O Hf O O O Hf Hf O O O Hf O Hf O Hf O O O Nb O O O O O O O Nb Nb Mo Nb O O O O Nb O Nb O Mo O O O O O O", "tags": "11101010110010101110000110000110000010011010110111100110111000100001110011112122211211121222111221212222121122212221211121121112211112211221222211111111111111111111111111111", "positions_angstrom": [[6.186, 9.766, 10.708], [10.337, 0.844, 10.122], [2.728, 8.166, 11.731], [9.895, 1.526, 6.177], [6.205, 2.365, 12.128], [2.95, 8.216, 5.455], [6.936, 4.944, 19.18], [3.954, 6.67, 8.88], [8.783, 1.866, 12.006], [9.904, 0.736, 11.682], [7.539, 0.433, 5.408], [5.524, 9.154, 5.38], [1.404, 7.246, 11.712], [8.316, 4.594, 7.82], [8.178, 8.784, 12.51], [4.426, 3.384, 8.703], [3.507, 1.774, 12.354], [7.247, 4.41, 9.017], [1.727, 2.49, 10.601], [0.412, 2.685, 6.72], [1.203, 8.597, 7.366], [1.874, 0.763, 8.344], [1.94, 2.366, 6.304], [7.387, 5.72, 9.99], [8.314, 5.786, 11.333], [10.326, 4.081, 6.155], [7.068, 9.426, 5.85], [8.041, 10.284, 8.45], [0.317, 2.795, 8.349], [5.608, 8.494, 9.909], [1.924, 2.176, 12.21], [9.375, 7.399, 7.4], [2.1, 6.208, 6.949], [9.219, 7.242, 5.783], [4.06, 9.236, 6.109], [2.875, 1.327, 7.154], [0.776, 1.039, 12.536], [3.12, 4.274, 8.374], [8.546, 5.795, 5.458], [7.639, 2.955, 11.622], [6.697, 9.371, 12.18], [1.636, 7.568, 6.176], [8.15, 7.23, 12.049], [5.764, 4.244, 8.349], [7.57, 3.143, 9.996], [4.827, 1.903, 11.412], [8.265, 1.59, 6.285], [4.222, 8.234, 9.131], [0.521, 6.716, 10.464], [4.507, 2.97, 10.251], [7.543, 10.232, 9.953], [0.289, 7.352, 5.25], [3.415, 0.221, 6.11], [9.885, 5.706, 10.95], [3.073, 8.696, 10.228], [9.588, 9.929, 8.114], [8.001, 4.442, 12.204], [5.082, 0.43, 10.763], [9.37, 9.728, 11.928], [7.849, 1.303, 7.864], [10.303, 8.498, 8.164], [2.657, 5.803, 8.424], [1.468, 5.896, 9.476], [7.112, 9.356, 7.482], [8.732, 4.411, 6.276], [4.313, 8.902, 7.661], [8.168, 8.371, 5.249], [0.967, 1.717, 9.367], [3.928, 7.256, 12.372], [10.44, 8.015, 9.692], [4.19, 2.051, 7.8], [7.878, 3.098, 5.784], [4.947, 9.027, 19.391], [10.978, 2.447, 15.792], [9.919, 5.411, 18.803], [6.883, -0.545, 19.243], [1.628, 3.356, 24.778], [5.115, 2.349, 20.838], [5.129, 3.356, 24.778], [1.628, 8.605, 24.778], [10.38, 0.947, 22.768], [10.723, 8.065, 19.922], [3.081, 8.047, 19.713], [8.629, 8.604, 24.777], [8.755, 9.1, 19.466], [5.156, 3.792, 19.28], [6.85, 6.214, 20.707], [5.13, 8.604, 24.778], [3.474, 6.258, 20.566], [6.88, 8.922, 22.958], [6.877, 0.949, 22.768], [10.38, 8.921, 22.957], [5.328, 4.992, 12.874], [6.965, 2.89, 14.914], [10.646, 6.543, 17.224], [3.378, 7.454, 24.349], [5.126, 6.164, 24.716], [3.731, 5.145, 19.016], [10.38, 2.205, 24.35], [8.641, 2.3, 20.772], [5.13, 4.789, 23.248], [8.631, 3.355, 24.778], [8.632, 6.163, 24.718], [5.13, 0.915, 24.725], [10.269, 6.273, 20.642], [3.379, 3.674, 22.96], [5.09, -0.217, 21.078], [10.998, 9.332, 15.157], [10.38, 3.669, 22.956], [6.88, 2.204, 24.351], [10.38, 7.454, 24.349], [5.328, 7.499, 20.663], [1.629, 6.163, 24.722], [5.131, -0.458, 23.252], [3.373, 6.2, 22.764], [5.142, 4.97, 21.133], [1.63, 0.914, 24.724], [3.813, 2.31, 18.622], [8.576, 3.645, 19.257], [1.598, 9.281, 19.011], [3.381, 0.952, 22.77], [8.389, 8.893, 14.078], [10.515, 1.304, 20.691], [3.379, 2.206, 24.353], [1.446, 7.982, 17.486], [1.601, 5.529, 21.028], [3.334, 1.332, 20.693], [6.88, 3.672, 22.96], [6.88, 6.198, 22.766], [6.85, 1.088, 20.607], [8.68, 4.957, 21.105], [1.611, -0.185, 21.025], [5.537, 1.293, 16.719], [8.63, -0.461, 23.251], [1.629, 4.791, 23.248], [8.657, -0.19, 21.141], [5.722, 4.008, 17.1], [8.629, 0.913, 24.72], [1.631, -0.458, 23.251], [1.159, 5.083, 16.266], [8.632, 4.789, 23.249], [10.382, 6.197, 22.766], [6.879, 7.454, 24.348], [3.38, 8.926, 22.961], [3.248, 5.176, 14.552], [5.713, 6.718, 14.986], [5.44, 8.146, 16.377], [2.485, 9.357, 12.794], [3.107, 2.732, 16.16], [5.673, 7.466, 18.037], [10.27, -0.005, 19.055], [9.142, 8.179, 17.688], [3.548, 8.056, 15.158], [6.854, 2.374, 18.983], [1.88, 3.694, 15.25], [9.114, 8.84, 15.795], [6.755, 2.705, 16.568], [2.309, 9.368, 14.684], [1.685, 2.379, 20.829], [1.627, 0.584, 17.467], [9.7, 7.06, 15.558], [4.436, 9.57, 17.245], [3.684, 1.011, 17.227], [7.033, 8.941, 16.145], [10.408, 1.451, 17.264], [9.191, 0.219, 16.581], [4.495, 6.13, 13.765], [3.398, -0.005, 19.101], [1.672, 3.326, 13.336], [8.518, 2.958, 17.186], [10.345, 2.524, 18.859], [8.37, 7.478, 20.532], [3.123, 0.34, 15.322]]}, "run_times": ["melt and quench of 2 cells with the learned potential PET-MAD, 64 runs (173 atoms): 2,499 to 8,274 s each on 4 vCPUs (AMD EPYC, Intel Xeon).", "r²SCAN relaxation, 127 runs (173 atoms): 129 to 1,338 s each on 16 vCPUs (AMD EPYC, Intel Xeon).", "HSE06 single point, 4 runs (173 atoms): 445 to 1,099 s each on 16 vCPUs (AMD EPYC, Intel Xeon)."]}